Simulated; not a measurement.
{"formula": "TiB2", "space_group": "P6/mmm", "property": "dilute substitutional solute", "of": {"solute": "Al"}, "method": {"name": "r²SCAN supercell, relaxed in a fixed cell and corrected for its strain", "program": "dft", "known_error": "In pure non-magnetic metals, plain r²SCAN missed 22 measured heats of solution by 0.13 eV on average and up to 0.5, 32 changes of volume by 0.6 Å³ and up to 3.8, with transition metals' the worst, and 18 bindings with a vacancy by 0.07 eV and up to 0.2, and all three heats at saturation were 0.3 to 0.7 eV too high; no compound was checked."}, "notes": ["One atom of Al took the place of one of Ti or B in a supercell of 81 atoms that repeats every 9.6 Å, and the atoms were relaxed in the fixed cell. Each of two unlike sites was calculated.", "No site between the atoms was calculated. Each relaxation kept its starting symmetry, so a lower form with less would have been missed. Zero-point motion and the entropy of vibrations are left out.", "In a compound the vacancy that binds most strongly may be a rare one, and the commonest may bind much less, or be repelled."], "structure": {"cell": {"a": 3.025, "c": 3.222}, "sites": [["Ti", "1a", 0, 0, 0], ["B", "2d", "1/3", "2/3", 0.5]], "relaxed_in": "r²SCAN", "starting_structure": "a measured one from the Crystallography Open Database"}, "values": {"replaces": "Ti", "heat_of_solution_from_its_element_eV": 0.09, "chemical_potential_of_the_replaced_atom_for_that_heat_from_its_element_eV": -3.35, "heat_of_solution_at_saturation_eV": 0.28, "change_of_volume_Å3_per_solute_atom": -0.7, "strongest_binding_with_a_neighbouring_vacancy_eV": 0.1, "that_vacancy_is_of": "B"}, "ground_state": {"method": "r²SCAN", "program": "dft", "energy_above_hull_meV_per_atom": 0, "magnetic_order": "none"}, "notes_on_the_results": {"notes": ["Its heat of solution on Ti is 0.09 eV, counted from fcc Al (space group Fm-3m). That is for the growth of the host that favours the solute most, with a chemical potential, counted from the element at 0 K, of −3.35 eV for Ti, in equilibrium with elemental B. It would be 3.08 eV on B, in the growth that favours each. At saturation the heat on Ti is 0.28 eV, with chemical potentials, counted from the elements at 0 K, of 0.00 eV for Al and −3.16 eV for Ti, in equilibrium with elemental Al and solid Al₂₃B₅₀ from the Materials Project. The higher that is, the less dissolves.", "Relaxing moves the nearest atoms: 12 B by 0.01 Å inwards on average. By the cell's stress and the host's bulk modulus, each atom of Al would shrink the crystal by 0.7 Å³, or 8% of a mean atom's volume. No moment was put on the solute.", "Its binding energy with a vacancy of B at 2.38 Å is 0.10 eV, so they attract. There the Al moves 0.13 Å towards the empty site. With other neighbours it is 0.09 eV for Ti at 3.22 Å and −0.02 eV for Ti at 3.02 Å. Each is counted from the solute and the vacancy in cells of their own, with every cell corrected for its strain."]}, "run_times": {"this_property": ["Choice of a supercell: 2 s on 16 vCPUs (Intel Xeon).", "r²SCAN single point, 17 runs: from 9 s (3 atoms, 5,832 k-points) to 3.9 min (80 atoms, 6×6×6 k-mesh) on 16 vCPUs (AMD EPYC), summing to 18 min.", "r²SCAN relaxation in a fixed cell, 14 runs (3×3×3 k-mesh): from 9 s (81 atoms, 4 steps) to 58 s (80 atoms, 5 steps) on 16 vCPUs (AMD EPYC), summing to 7.3 min.", "Together these used 6.6 vCPU-hours.", "Its runs, timed or not, include those on the perfect crystal, but not any shared ones behind its elements' energies and its competing phases."]}}